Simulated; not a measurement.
{"formula": "K2Li2TiS4", "space_group": "P4_2/mcm", "property": "lattice thermal conductivity", "of": {"temperature_K": 300}, "method": {"name": "the phonons' Boltzmann equation by relaxation times, with three-phonon and isotope scattering, and wave-like tunnelling between branches, on forces from r²SCAN", "program": "The DFT code and phono3py 4.13, with our own scripts for the force constants", "known_error": "In our tests near 300 K, some in PBEsol, crystals that were too anharmonic for this method or had imaginary modes came out at 0.3 to 4 times the measured value."}, "notes": ["The crystal is taken as perfectly ordered, and any mixing of its elements on one kind of site, as in a solid solution, would usually lower the conductivity, and greatly if their masses differ widely.", "The remaining notes are on the crystal's structure and ground state.", "The gap in r²SCAN is typically 20 to 30% too narrow, by our tests."], "caution": "Some of these results are doubtful; see the notes after them.", "structure": {"cell": {"a": 5.827, "c": 12.797}, "sites": [["K", "4i", 0.2584, 0.2584, 0], ["Li", "4e", 0, 0.5, 0.25], ["Ti", "2b", 0, 0, 0.25], ["S", "8o", 0.2248, 0.2248, 0.3507]], "relaxed_in": "r²SCAN", "starting_structure": "a guess, made by putting other elements into another crystal's structure, and relaxing or resizing it with learned potentials"}, "values": {"conductivity_W_per_m_K": null}, "ground_state": {"method": "r²SCAN", "program": "dft", "energy_above_hull_meV_per_atom": 0, "magnetic_order": "none"}, "notes_on_the_results": {"notes": ["The conductivity isn't settled, since the fitted force constants give imaginary phonons, among them one of 5i cm⁻¹ at Z (in the Brillouin zone of P4_2/mcm), moving the atoms mostly perpendicular to c, with 52% of its kinetic energy on S, 22% on K and 20% on Ti, which may be the fit's error or a real instability.", "With the imaginary modes simply left out, phono3py gives 1.2 W/(m K) at 300 K, as a mean over directions, with principal values from 0.93 to 1.3. That is by relaxation times and tunnelling, and without four-phonon scattering. It may be far off, and counts as no value. In our test in DFT, five real crystals with modes of up to 110i cm⁻¹ came out at 0.3 to 1.9 times their measured conductivities.", "Its harmonic spectrum, by frozen waves, leaves it unsettled whether any mode is imaginary. The lowest came out at 6i cm⁻¹ at Z."]}, "run_times": {"this_property": ["Drawing of randomly displaced supercells: 1 s on 4 vCPUs (AMD EPYC).", "r²SCAN single point, 70 runs: from 9 s (54 atoms, 6 k-points) to 40 s (90 atoms, 6 k-points) on 16 vCPUs, summing to 23 min.", "r²SCAN DFPT permittivity and Born charges with their ground state (18 atoms, 75 k-points, further k-points of its own for the field's response): 16 s on 16 vCPUs (Intel Xeon).", "phono3py, harmonic phonons, after a fit of force constants to given forces (18 atoms, 405 q-points): 49 s on 16 vCPUs (AMD EPYC).", "phono3py, phonon Boltzmann transport by relaxation times with three-phonon scattering, after a fit of force constants to given forces (18 atoms, 405 q-points): 54 s on 16 vCPUs (AMD EPYC).", "Together these used 6.7 vCPU-hours."]}}